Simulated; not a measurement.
{"material": "amorphous SiO₂/largely crystalline HfO₂ with an oxide layer of 75% Ta and 25% Zr", "family": "dipole layers between amorphous silica and largely crystalline hafnia", "design": {"dopant": "Zr", "codopant": "Ta", "share": 75}, "added_cations_1e14_per_cm2": {"Ta": 5.44, "Zr": 1.81}, "method": "Learned potentials made this structure. NEP89 quenched the two films, and PET-MAD relaxed them, and then, with every mass set to 25 u, melted the middle of the stack at 5000 K, held it at 3200 K for 4.5 ps, cooled it to 1400 K in 9 ps and then to 100 K, and relaxed it. r²SCAN at 500 eV (PAW, Γ point, dipole correction) then relaxed it for up to 12 steps, towards 0.12 eV/Å. Atoms tagged 0 stayed where the potentials put them, and those tagged 2 moved as one body. The undoped stacks' and crystalline oxides' values were calculated beforehand in the DFT code, with the same PAW files. A threshold shift is the vacuum step of a blank, which is the same stack with a layer of HfO₂, less this stack's.", "check_against_measurements": "This method missed its check: for six elements, differences between mean shifts were 0.32 V off, where 0.25 was allowed and predicting no change gives 0.44. That supports a large change's direction, and not its size. The other quantities are unchecked. No measured shift was compared for Zr.", "limits": "There is no silicon channel, gate metal or fixed charge, and the layer was put at the interface by hand. The potentials have no explicit long-range electrostatics. PET-MAD's energies favour large dipoles more than r²SCAN's do, so it probably exaggerates differences between layers. The slab's free faces can set its gap. The melt's height is fixed by an assumed volume for each oxide, which the added thickness mostly repeats.", "note": "This is one small glass. Its step scatters from glass to glass by 0.6 to 1.2 V, depending on the layer, so only the mean of many is a prediction. A state's shares are as the DFT code divides it among the atoms, and another division would give other shares.", "zero_of_the_shifts": "The blank only adds HfO₂ to HfO₂, which should shift nothing, yet its vacuum step lies 0.26 ± 0.05 V from that of the stack with no layer, for an unknown cause. So the zero of these shifts is unsure by about that much, and those from the blank were mostly more negative than the measured ones. This layer's mean shift is negative from the blank and positive from the stack with no layer, so the calculation doesn't show which way it moves a threshold.", "threshold_shift_of_all_cells_V": {"mean": -0.092, "standard_error": 0.071, "cells": 126, "mean_from_the_stack_with_no_layer": 0.18}, "r2SCAN": {"vacuum_step_hafnia_less_silica_eV": -2.14, "slab_gap_eV": 4.063, "highest_filled_state_shares": {"Si": 0.0, "O": 0.95, "Hf": 0.02, "Zr": 0.0, "Ta": 0.02}, "lowest_empty_state_shares": {"Si": 0.0, "O": 0.35, "Hf": 0.08, "Zr": 0.01, "Ta": 0.56}, "threshold_shift_V": 0.596, "largest_force_left_eV_per_angstrom": 0.085, "dopants": {"Ta": {"effective_coordination_number": 4.84, "oxygen_bond_angstrom": 1.938, "share_of_its_oxygens_on_Si": 0.12, "share_of_its_oxygens_on_Hf": 0.5}, "Zr": {"effective_coordination_number": 5.06, "oxygen_bond_angstrom": 2.068, "share_of_its_oxygens_on_Si": 0.36, "share_of_its_oxygens_on_Hf": 0.18}}, "Si_O_Si_bridges": 45, "oxygens_on_one_Si": 6, "O_O_bonds": 0}, "structure_from_the_learned_potentials": {"cell_angstrom": [10.5, 10.5, 30.0], "elements": "Si O Si Si Si O O O O Si O O Si O O O O O Si O O Si O O Si Si O Si O Si O O O O Si O O Si O Si O O O Si Si O Si Si Si O Si O O O Si O O O O O O O O Si O O O O O Si O O Hf O Hf O O O O O O Hf O O O Hf Hf O Hf O O Hf Hf Hf O O Hf O Hf O O Hf Hf Hf O Hf O O O Hf O O Hf Hf Hf O O O O O O Hf O O Hf O O O O O O O O O O Hf O O Hf Hf O O O O O O O Zr O O O O Ta O Ta O O O Zr Ta Ta O Ta O O O O O O Ta O", "tags": "000010011100010000011100110110011101101110000110110000111001101111001000221212122212212122222111211121122122221122122121122111222221111112111111111111111111111111111111111", "positions_angstrom": [[8.664, 9.329, 6.436], [10.185, 8.838, 6.375], [7.684, 6.596, 6.289], [7.259, 2.282, 8.715], [7.911, 8.496, 11.861], [2.057, 10.131, 6.357], [5.978, 1.662, 7.921], [2.65, 5.186, 11.283], [4.307, 6.785, 12.543], [2.878, 2.377, 9.289], [9.453, 3.037, 5.442], [3.985, 9.291, 7.832], [4.941, 5.082, 6.462], [10.088, 0.009, 9.951], [10.035, 4.465, 7.691], [1.264, 8.725, 8.42], [8.048, 9.364, 7.956], [1.68, 3.224, 8.488], [7.469, 8.053, 8.755], [2.933, 1.655, 10.762], [3.699, 7.346, 9.947], [3.396, 0.074, 10.97], [6.226, 5.941, 5.946], [8.746, 0.332, 5.825], [5.328, 4.374, 9.354], [3.924, 6.19, 11.092], [8.416, 2.32, 7.599], [8.894, 0.691, 10.867], [4.202, 3.251, 9.372], [5.539, 1.998, 6.375], [4.389, 0.881, 6.105], [0.676, 6.319, 12.527], [0.193, 8.091, 10.74], [7.778, 1.369, 9.92], [3.386, 0.126, 7.146], [0.406, 3.83, 12.383], [0.401, 5.019, 10.089], [2.026, 5.938, 6.309], [8.112, 10.095, 11.766], [5.516, 7.216, 13.522], [6.811, 3.734, 9.272], [6.88, 1.986, 5.452], [7.811, 8.13, 5.687], [4.512, 8.522, 9.133], [0.859, 4.606, 8.605], [8.234, 3.787, 13.407], [9.591, 3.039, 12.956], [1.22, 8.806, 6.799], [1.04, 5.082, 11.583], [5.213, 5.306, 10.656], [9.922, 4.499, 6.062], [8.8, 5.603, 5.667], [1.813, 5.718, 7.91], [5.887, 7.891, 8.614], [0.213, 7.846, 12.359], [8.908, 5.708, 15.577], [6.221, 6.067, 14.496], [4.932, 5.23, 8.065], [3.539, 5.602, 5.844], [2.049, 9.805, 10.577], [10.109, 2.499, 14.43], [0.9, 5.006, 5.546], [4.618, 9.814, 10.17], [0.732, 9.315, 9.854], [7.864, 7.976, 10.313], [9.131, 7.914, 12.748], [4.967, 3.49, 6.151], [1.839, 7.519, 6.056], [1.197, 8.798, 13.187], [8.409, 1.913, 6.028], [7.998, 6.759, 7.903], [3.024, 1.074, 8.39], [6.269, 5.245, 23.032], [7.381, 3.495, 22.742], [4.732, 0.131, 20.479], [10.102, 10.492, 22.544], [2.217, 3.608, 15.799], [7.712, 1.746, 24.556], [6.674, 5.488, 17.042], [4.903, 1.742, 24.508], [10.101, 3.488, 22.54], [3.605, 10.492, 24.131], [3.557, 5.254, 20.845], [2.133, 10.491, 22.739], [7.383, 10.497, 22.742], [2.183, 8.6, 19.287], [1.018, 1.742, 23.021], [6.065, 5.148, 20.796], [1.019, 8.742, 23.024], [2.461, 8.743, 24.554], [2.46, 1.745, 24.547], [8.857, 3.492, 24.129], [1.019, 5.241, 23.022], [10.076, 3.623, 20.428], [1.114, 3.601, 19.066], [3.482, 1.778, 17.364], [6.27, 8.746, 23.03], [5.829, 0.196, 18.473], [9.863, 6.952, 20.301], [8.752, 5.253, 20.644], [4.853, 10.495, 22.548], [4.815, 7.039, 20.443], [2.235, 5.353, 19.39], [8.856, 10.494, 24.131], [7.714, 5.243, 24.558], [1.894, 1.678, 18.969], [10.155, 1.743, 24.5], [4.904, 5.244, 24.507], [2.131, 6.992, 22.74], [6.267, 1.745, 23.031], [8.189, 0.412, 19.563], [5.898, 1.749, 20.946], [3.606, 6.991, 24.132], [3.603, 3.492, 24.131], [9.812, 10.225, 20.47], [10.1, 6.991, 22.54], [4.903, 8.742, 24.504], [3.564, 8.706, 20.77], [2.46, 5.242, 24.553], [10.25, 8.362, 16.07], [3.224, 10.473, 19.116], [8.859, 6.993, 24.132], [7.713, 8.749, 24.558], [0.414, 1.672, 20.73], [4.755, 3.477, 20.378], [3.347, 2.015, 20.413], [4.852, 6.993, 22.547], [10.155, 5.24, 24.497], [4.852, 3.492, 22.548], [2.132, 3.494, 22.736], [10.155, 8.738, 24.5], [7.327, 8.016, 16.714], [0.734, 8.679, 20.872], [6.034, 9.006, 20.722], [2.396, 9.218, 17.249], [7.272, 8.98, 18.959], [0.774, 5.303, 20.914], [7.381, 6.996, 22.747], [7.479, 1.849, 18.155], [7.317, 5.065, 19.085], [4.984, 8.507, 17.382], [6.481, 7.043, 19.193], [6.129, 3.327, 18.797], [0.956, 6.946, 18.965], [3.714, 10.297, 12.514], [4.842, 7.981, 14.791], [6.566, 8.067, 12.644], [7.371, 4.295, 15.22], [8.733, 0.433, 16.959], [9.011, 6.18, 18.405], [5.324, 3.448, 15.548], [9.421, 1.819, 11.898], [1.139, 2.043, 15.333], [8.595, 8.532, 20.643], [5.482, 6.932, 16.346], [0.708, 1.612, 17.218], [0.837, 0.057, 15.369], [7.777, 2.875, 16.498], [2.552, 10.026, 14.046], [3.9, 3.697, 16.646], [8.982, 7.14, 16.732], [0.68, 10.342, 18.905], [4.039, 10.195, 17.217], [3.676, 4.111, 18.562], [2.261, 1.524, 13.967], [3.454, 6.977, 18.945], [8.65, 3.19, 19.115], [4.033, 10.436, 15.423], [9.287, 8.766, 18.32], [10.342, 10.1, 17.035], [4.067, 5.699, 16.482]]}, "structure_after_r2SCAN": {"cell_angstrom": [10.5, 10.5, 30.0], "elements": "Si O Si Si Si O O O O Si O O Si O O O O O Si O O Si O O Si Si O Si O Si O O O O Si O O Si O Si O O O Si Si O Si Si Si O Si O O O Si O O O O O O O O Si O O O O O Si O O Hf O Hf O O O O O O Hf O O O Hf Hf O Hf O O Hf Hf Hf O O Hf O Hf O O Hf Hf Hf O Hf O O O Hf O O Hf Hf Hf O O O O O O Hf O O Hf O O O O O O O O O O Hf O O Hf Hf O O O O O O O Zr O O O O Ta O Ta O O O Zr Ta Ta O Ta O O O O O O Ta O", "tags": "000010011100010000011100110110011101101110000110110000111001101111001000221212122212212122222111211121122122221122122121122111222221111112111111111111111111111111111111111", "positions_angstrom": [[8.664, 9.329, 6.436], [10.185, 8.838, 6.375], [7.684, 6.596, 6.289], [7.259, 2.282, 8.715], [7.952, 8.528, 11.838], [2.057, 10.131, 6.357], [5.978, 1.662, 7.921], [2.678, 5.22, 11.276], [4.346, 6.799, 12.534], [2.882, 2.379, 9.289], [9.453, 3.037, 5.442], [3.985, 9.291, 7.832], [4.941, 5.082, 6.462], [10.116, 0.016, 9.925], [10.035, 4.465, 7.691], [1.264, 8.725, 8.42], [8.048, 9.364, 7.956], [1.68, 3.224, 8.488], [7.469, 8.053, 8.755], [2.952, 1.651, 10.76], [3.703, 7.358, 9.953], [3.417, 0.072, 10.95], [6.226, 5.941, 5.946], [8.746, 0.332, 5.825], [5.333, 4.375, 9.35], [3.955, 6.204, 11.083], [8.416, 2.32, 7.599], [8.934, 0.708, 10.838], [4.202, 3.256, 9.38], [5.539, 1.998, 6.375], [4.389, 0.881, 6.105], [0.664, 6.302, 12.529], [0.218, 8.099, 10.747], [7.793, 1.382, 9.922], [3.386, 0.126, 7.146], [0.523, 3.805, 12.328], [0.41, 5.045, 10.081], [2.026, 5.938, 6.309], [8.172, 10.119, 11.753], [5.56, 7.285, 13.474], [6.814, 3.737, 9.264], [6.88, 1.986, 5.452], [7.811, 8.13, 5.687], [4.512, 8.522, 9.133], [0.859, 4.606, 8.605], [8.338, 3.866, 13.286], [9.677, 3.068, 12.88], [1.22, 8.806, 6.799], [1.077, 5.105, 11.557], [5.237, 5.315, 10.65], [9.922, 4.499, 6.062], [8.8, 5.603, 5.667], [1.813, 5.718, 7.91], [5.887, 7.891, 8.614], [0.23, 7.839, 12.357], [9.038, 5.834, 15.422], [6.327, 6.18, 14.441], [4.932, 5.23, 8.065], [3.539, 5.602, 5.844], [2.074, 9.806, 10.557], [10.186, 2.576, 14.371], [0.9, 5.006, 5.546], [4.644, 9.821, 10.155], [0.75, 9.317, 9.848], [7.893, 7.985, 10.304], [9.148, 7.929, 12.751], [4.967, 3.49, 6.151], [1.839, 7.519, 6.056], [1.243, 8.776, 13.17], [8.409, 1.913, 6.028], [7.998, 6.759, 7.903], [3.024, 1.074, 8.39], [6.408, 5.351, 22.867], [7.519, 3.601, 22.577], [4.867, 0.252, 20.314], [10.24, 10.598, 22.379], [2.405, 3.681, 15.633], [7.85, 1.852, 24.391], [6.862, 5.605, 16.926], [5.041, 1.848, 24.343], [10.24, 3.594, 22.375], [3.743, 10.598, 23.966], [3.682, 5.361, 20.691], [2.271, 10.597, 22.574], [7.521, 10.603, 22.577], [2.319, 8.699, 19.118], [1.156, 1.848, 22.856], [6.199, 5.242, 20.639], [1.158, 8.848, 22.858], [2.599, 8.849, 24.388], [2.598, 1.851, 24.382], [8.995, 3.598, 23.964], [1.157, 5.347, 22.857], [10.208, 3.733, 20.273], [1.225, 3.703, 18.914], [3.705, 1.876, 17.224], [6.408, 8.852, 22.865], [5.972, 0.31, 18.32], [10.002, 7.061, 20.136], [8.888, 5.366, 20.503], [4.992, 10.601, 22.383], [4.938, 7.149, 20.283], [2.367, 5.453, 19.232], [8.995, 10.6, 23.966], [7.852, 5.349, 24.393], [2.026, 1.785, 18.848], [10.293, 1.849, 24.335], [5.042, 5.35, 24.341], [2.27, 7.098, 22.575], [6.405, 1.851, 22.866], [8.314, 0.509, 19.433], [6.047, 1.86, 20.776], [3.744, 7.097, 23.967], [3.741, 3.598, 23.966], [9.938, 10.309, 20.311], [10.238, 7.097, 22.375], [5.041, 8.848, 24.338], [3.696, 8.817, 20.599], [2.598, 5.348, 24.387], [10.368, 8.468, 15.96], [3.35, 10.578, 18.956], [8.997, 7.099, 23.966], [7.851, 8.855, 24.392], [0.563, 1.776, 20.574], [4.884, 3.584, 20.217], [3.501, 2.092, 20.284], [4.99, 7.099, 22.382], [10.293, 5.346, 24.332], [4.99, 3.598, 22.383], [2.27, 3.6, 22.57], [10.293, 8.844, 24.334], [7.463, 8.155, 16.641], [0.877, 8.783, 20.705], [6.165, 9.107, 20.567], [2.518, 9.343, 17.07], [7.408, 9.083, 18.821], [0.912, 5.415, 20.75], [7.52, 7.102, 22.582], [7.604, 1.952, 18.029], [7.46, 5.162, 18.949], [5.109, 8.618, 17.297], [6.6, 7.138, 19.045], [6.242, 3.444, 18.621], [1.094, 7.049, 18.794], [3.747, 10.243, 12.484], [4.885, 8.043, 14.747], [6.574, 8.157, 12.59], [7.513, 4.391, 15.101], [8.889, 0.554, 16.851], [9.158, 6.282, 18.274], [5.496, 3.568, 15.415], [9.492, 1.831, 11.858], [1.283, 2.14, 15.162], [8.72, 8.624, 20.514], [5.611, 7.024, 16.283], [0.947, 1.676, 17.064], [0.904, 0.157, 15.212], [7.94, 3.0, 16.392], [2.604, 10.005, 14.018], [4.063, 3.758, 16.517], [9.106, 7.237, 16.603], [0.822, 10.459, 18.769], [4.185, 10.307, 17.069], [3.771, 4.16, 18.439], [2.362, 1.535, 13.819], [3.588, 7.074, 18.792], [8.757, 3.285, 19.003], [4.176, 10.537, 15.281], [9.452, 8.878, 18.231], [10.484, 10.207, 16.913], [4.23, 5.772, 16.436]]}, "run_times": ["melt and quench of 2 cells with the learned potential PET-MAD, 64 runs (171 atoms): 2,105 to 7,622 s each on 4 vCPUs (AMD EPYC, Intel Xeon).", "r²SCAN relaxation, 127 runs (171 atoms): 131 to 678 s each on 16 vCPUs (AMD EPYC, Intel Xeon).", "HSE06 single point, 4 runs (171 atoms): 549 to 724 s each on 16 vCPUs (AMD EPYC)."]}